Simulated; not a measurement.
{"formula": "CsFePO4·6H2O", "space_group": "Imm2", "property": "magnetic ground state among collinear orders", "method": {"name": "r²SCAN+U (U = 2.5 eV on Fe)", "program": "dft", "known_error": "On oxides and halides with a U in our tests, it told rightly whether a magnet has a net moment or is an antiferromagnet in 158 of 184, missed measured ordered moments by 0.3 μB on average, and gave an order to 10 of 11 that really have none. Its competing phases and elements may have used one too. Put on one zero, their energies agreed within 0.13 meV per atom in nine of ten, but about one magnetic run in fifty ended in another state."}, "notes": ["The moments are spins alone, and a site's is that within a sphere whose radius is about 0.4 of its atom's shortest bond.", "In our tests on oxides, the gap in r²SCAN with a U missed measured ones by 0.5 eV on average, and was about as often too wide as too narrow.", "With a U, an order of the d orbitals can distort a crystal far more than it really does."], "caution": "Some of these results are doubtful; see the notes after them.", "structure": {"cell": {"a": 6.942, "b": 7.243, "c": 10.116}, "sites": [["Cs", "2a", 0, 0, 0], ["Fe", "2b", 0, 0.5, 0.2661], ["H", "4c", 0.3834, 0, 0.4954], ["H", "4d", 0, 0.3842, 0.5258], ["H", "8e", 0.1732, 0.1992, 0.6993], ["H", "8e", 0.215, 0.1833, 0.3159], ["P", "2a", 0, 0, 0.4976], ["O", "2b", 0, 0.5, 0.0518], ["O", "2b", 0, 0.5, 0.4739], ["O", "4c", 0.1814, 0, 0.4088], ["O", "4d", 0, 0.174, 0.5862], ["O", "8e", 0.2268, 0.3032, 0.269]], "relaxed_in": "r²SCAN+U (U = 2.5 eV on Fe)", "starting_structure": "a calculated one from the Materials Project"}, "values": {"magnetic_order": "ferromagnetic", "kind_of_order_is_decided_in_this_method": false, "net_moment_μB_per_formula_unit": 4.0, "magnetisation_T": 0.18, "site_moments_μB": {"Fe": 3.51}, "list_of_orders": [{"order": "spins opposed in all of the Fe–Fe pairs at 6.94 Å, half at 7.12 Å and all at 7.24 Å", "energy_meV_per_magnetic_atom": -0.1}, {"order": "spins opposed in all of the Fe–Fe pairs at 6.94 Å, half at 7.12 Å and none at 7.24 Å", "energy_meV_per_magnetic_atom": -0.1}, {"order": "spins opposed in none of the Fe–Fe pairs at 6.94 Å, all at 7.12 Å and none at 7.24 Å", "energy_meV_per_magnetic_atom": 0.0}, {"order": "spins opposed in none of the Fe–Fe pairs at 6.94 Å, half at 7.12 Å and all at 7.24 Å", "energy_meV_per_magnetic_atom": 0.0}, {"order": "parallel spins", "energy_meV_per_magnetic_atom": 0}]}, "ground_state": {"method": "r²SCAN+U", "program": "dft", "energy_above_hull_meV_per_atom": 0}, "notes_on_the_results": {"notes": ["By their coarse meshes of k-points, the list's energies can be several meV off.", "The lowest orders that were compared lie within 1 meV per magnetic atom of each other, so in this method the crystal would order only below about 10 K, if at all, unless other pairs of spins couple more strongly.", "The crystal's relaxation began in space group F-43m with 25 atoms in the primitive cell, and didn't keep that symmetry.", "The lowest calculated mixture of competing phases rests on the fitted energy of Fe, with which that metal's compounds are usually off by 0.1 eV for each of its atoms, and seldom by over 0.3. Alloys and other metal-rich compounds of Fe are left out in r²SCAN+U, and one of them might lower the mixture.", "The magnetic order is undecided, since the lowest states are too close to rank with confidence. One of them has opposed spins and no net moment, and the values are for another.", "No state is clearly lower than this one, of those found from six collinear starts. The list's distances and energies, per Fe, are from rougher runs with fewer k-points, on the structure relaxed from parallel spins. With the full k-points, and relaxed only where that promised a gain, the best other state lies 0.1 meV per Fe lower. That is so slight that parallel spins are shown by convention. The list leaves out the state without moments, which lies at +1790.", "The electrons with a U may settle in several states, and this is the lowest that a search found in this cell. The orbitals with a U have less symmetry than the starting structure, and the atoms were free to follow. A run that starts from free atoms' orbitals, with high parallel spins, ends instead in a metal. That lies 49 meV per atom above the lowest state that a search of the orbitals finds, with both on a starting guess that a learned potential had relaxed and DFT hadn't."]}}